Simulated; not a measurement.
{"formula": "Nb4Rh3Ir", "space_group": "Pmmm", "property": "optical response and colour of a metal", "method": {"name": "r²SCAN", "program": "dft", "known_error": "In our tests on 21 metals, its reflectance near 633 nm missed the measured one by 4 percentage points in the median, but by 19 to 28 in copper, TiN and AuAl₂, and in an earlier test by 38 in VN."}, "notes": ["The spectrum is that of independent particles, without local fields or spin–orbit coupling. The free electrons' damping isn't calculated, but taken as 0.1 eV. The transitions between bands are smeared by 0.1 eV, and their lifetimes, which would smooth peaks and dips, are left out.", "A reflectance is a flat surface's at normal incidence, and the colour is that of its mirror reflection in daylight. They and ε are means over polarisations. The film is free-standing and has that mean ε, and the sunlight is AM1.5G. The sphere is far smaller than the wavelength, and a value for a range is a mean over photon energy.", "The lowest plasmon is taken as the first energy at which ε₁ rises through zero with an ε₂ under 2, or under 5 if that zero is sharp. The strongest peak of energy loss can lie far higher. Over 8 eV ε₁ often grazes zero, so the plasmon can be many eV wide, and another zero could have counted. Its energy hasn't been tested against measurement."], "values": {"unscreened_plasma_energy_of_free_electrons_eV": 7.08, "least_unscreened_plasma_energy_over_polarisations_eV": 6.38, "polarisation_of_plasmon_and_onset": "along a", "lowest_plasmon_eV": 10.1, "interband_onset_eV": null, "reflectance_percent": {"450 nm": 62, "550 nm": 62, "633 nm": 58, "650 nm": 58}, "permittivity_at_633_nm": {"ε1": 5.6, "ε2": 33}, "interband_ε2": {"0.5 eV": 53, "0.75 eV": 30, "1 eV": 21, "1.25 eV": 16, "1.5 eV": 17, "2 eV": 33, "3 eV": 21, "5 eV": 15}, "colour_CIELAB": {"L*": 83, "a*": -2, "b*": -1, "C*": 2}, "sunlight_absorbed_by_an_opaque_piece_percent": 34, "daylight_through_a_10_nm_film_percent": 12, "width_of_hyperbolic_range_eV": 0.0, "absorption_of_a_small_sphere_in_water_um2_per_um3": {"400 to 700 nm": 9.3, "700 to 1350 nm": 5.3}, "mean_interband_ε2_from_800_to_2500_nm": 24}, "structure": {"cell": {"a": 2.852, "b": 3.856, "c": 11.41}, "sites": [["Nb", "2q", 0, 0, 0.1256], ["Nb", "2q", 0, 0, 0.3763], ["Rh", "1f", 0.5, 0.5, 0], ["Rh", "2t", 0.5, 0.5, 0.2489], ["Ir", "1h", 0.5, 0.5, 0.5]], "relaxed_in": "r²SCAN", "starting_structure": "a calculated one from the Alexandria database"}, "ground_state": {"method": "r²SCAN", "program": "dft", "energy_above_hull_meV_per_atom": 45, "magnetic_order": "none"}, "notes_on_the_results": {"notes": ["The free electrons' plasma energy is 7.08 eV (7.4 along a, 7.4 along b and 6.4 along c). The plasmon is given for light polarised along a, where the crystal conducts best. That polarisation's ε₁ first rises through zero at 1.47 eV, but with an ε₂ of 20 that is too damped to count as a plasmon. The lowest zero that is sharp, or has little loss, is the plasmon at 10.10 eV.", "Up to 8 eV, the mean ε₂ of the transitions between bands has a local peak of 34 at 2.1 eV. For light polarised along a, the ε₂ of the transitions between bands is already over 1 at 0.3 eV, the lowest energy that is looked at, so no onset is given. A clear window, in which it stays under 1 just above the plasmon, is looked for only where the plasmon lies under 5 eV.", "At 633 nm, depending on the polarisation, it reflects 62% along a, 52% along b and 61% along c, a contrast of 10 points.", "Between 0.5 and 5 eV, a small sphere of it in water absorbs with its most prominent peak at 1.42 eV, where its cross-section for each volume is 9.3 μm² per μm³ and ε is −3.4 + 12i for the polarisation that absorbs most. By 5 eV that cross-section has risen further, to 37. The sphere's plasmon needs ε₁ near −3.5 and a small ε₂.", "From 3.07 eV to 4.26 eV, ε₁ is negative for one polarisation and positive for another, and that is the widest of several such stretches. But to count as hyperbolic it has to be larger in size than ε₂ in both, and no such range is 0.05 eV wide. Within that stretch it comes nearest at 3.48 eV, where ε is −6.1 + 16i along a, 5.0 + 17i along b and −6.2 + 15i along c."]}, "run_times": {"this_property": ["r²SCAN single point with independent-particle optics (8 atoms, 480 k-points, 240-point k-mesh for the optics, 143 bands, k·p interpolation between the k-points): 4.1 min on 4 vCPUs (Intel Xeon)."]}}